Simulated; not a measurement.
{"defect": "a vacancy of O", "passivant": "N", "place": "0.5 Å into the monoclinic HfO₂ from interface 2, monoclinic HfO₂(001) over amorphous SiO₂", "stack": "monoclinic HfO₂(001) on amorphous SiO₂", "series": ["the passivants of one O vacancy (at O212, a vacancy of O) in a stack of monoclinic HfO₂(001) on amorphous SiO₂, by the passivant"], "model": "The clean cell has 267 atoms and is 11.5 × 11.6 Å in the plane. It repeats 13 Å of monoclinic HfO₂ and 14 Å of amorphous SiO₂, with no vacuum. The periodic stack has 13 Å of monoclinic HfO₂(001), at its own lattice, and 14 Å of amorphous SiO₂, with two abrupt interfaces and no hydrogen. The glass was melted and quenched between the crystal's faces, with springs to keep the crystal whole, on the learned potential NEP89, and then annealed on the learned potential PET-MAD, while a restraint kept the layers from polarising along the normal. This one was chosen from 8 that r²SCAN relaxed, by their energies, gaps, built-in fields and odd coordinations. r²SCAN aged it by keeping whichever of 377 local disturbances lowered it, and relaxed its atoms and its period. It is one model of many possible local structures.", "method": "Plane-wave PAW DFT in our DFT code, with waves that fade out about a cutoff of 510 eV and end at 561, the one k-point (¼, ¼, ¼) and 0.01 eV of Gaussian smearing. The meta-GGA r²SCAN and the screened hybrid HSE06 each relaxed all the atoms, at a fixed lattice. The learned potential PET-MAD, which knows no charge, relaxed 44 starts of the bare defect and 46 with the passivant, and proposed their forms. Rough neutral single points, and then the relaxed states' orbitals, suggested which charges could be stable with the Fermi level between about -0.6 and 6.9 eV on HSE06's scale below. No charge past ±4 was tried, nor past ±2 in a cell that differs from the clean one only by an O atom or an added H. This case is an exception, as its search went on to +5. r²SCAN relaxed the likeliest forms, and any that were built by rule, with the charge +2, +1, 0, −1 or −2 when bare and +5, +3, +2, +1, 0, −1, −2 or −3 with the passivant. In each charge that the bare defect or the passivated one held, it also relaxed any new form among the lowest two that another learned potential found from those forms and 32 or more distortions. For the bare and the passivated defect that search had two rounds, whose starts and forms are counted together, repeats included. The second had more and other distortions, and handed up to twice as many forms to r²SCAN. There were also starts with the guest bonded to nearby O atoms, as nitrite, sulfite or selenite, and with any H of its own as a proton beside it. HSE06 relaxed the lowest of them, and further starts. Each charge's lowest state was then solved again with a free spin and a search for lower electronic states. A charge counts only if it stays at the defect, and its periodic images are removed by this study's own solution of Komsa and Pasquarello's model for layered dielectrics. The single points are only of the charges that HSE06 holds. So small a cell can't show a shallow level. A layer's band edges are calculated apart, in the same functional on a k-mesh, and lined up by the potential at its inner atoms. They are the bulk material's, and lack a thin layer's confinement, though a monolayer's are those of the lone sheet. A crystal's have r²SCAN's shift from spin–orbit coupling, which nothing else has, and a glass's lie in the tails of its bands. No energy has vibrations or temperature.", "known_errors": "Against 10 measured activation energies of H₂'s reaction with dangling bonds and of the H's loss, with zero-point terms, HSE06 was 0.35 eV off on average (16% of their size). That missed our marks, but beat predicting no change between like cases. The others' mean misses were: HISS 0.36 eV (17%), r²SCAN 0.39 eV (18%). At the Si and Ge of a channel, its barriers counted from H₂ in the gas were on average 0.33 eV too low (21%), and its energies to free an H atom 0.48 eV too high (18%). Some of the measured barriers count from H₂ dissolved in the oxide, which could move that first error by 0.1 eV (6%) either way. Those are all in Si, SiGe, SiC or SiO₂, and no other material's, passivant's or step's energy was checked. r²SCAN's anharmonic X–H stretches were on average 2.6% from 12 measured ones, some of them on free surfaces. That failed our check, as it did no better between like cases than predicting no change. Against 10 measured levels of dangling bonds at Si and SiC under SiO₂, HSE06 was 0.58 eV off on average (28% of the gap). That failed our check, as it did no better between like cases than predicting no change. On Si its +1/0 levels were on average 0.31 eV too low (28%), and its 0/−1 levels 0.13 eV too high (12%). On SiC those of a C adatom over a second-layer C, which may not be the measured centre, were 2.01 eV too high (62%). Against 46 measured levels of main-group defects in bulk crystals, placed in the middle of such stacks' channels, HSE06 gave a value for 43, and was 0.13 eV off on average (7% of the gap). That missed our marks, but beat predicting no change between like cases. Against 24 measured levels of transition metals placed likewise, HSE06 was 0.18 eV off on average (13% of the gap). That passed our check. Against 9 measured levels in insulators, which are less surely assigned, HSE06 gave a value for 7, and was 0.54 eV off on average (8% of the insulator's calculated gap), mostly too low. That missed our marks, but beat predicting no change between like cases. Against 36 measured valence offsets at insulators, HSE06 was 0.73 eV off on average (36% of their size), mostly too low. That missed our marks, but beat predicting no change between like cases. HSE06's isotropic hyperfine couplings were a median of 22% from 9 measured ones. That missed our marks, but beat predicting no change between like cases. This stack's HSE06 barrier for holes from monoclinic HfO₂ into amorphous SiO₂, as a mean over its interfaces, is 0.44 eV (43%) under the median of 2 laboratories' measurements. A 4×4 k-mesh moved r²SCAN's formation energies of seven defects by up to 0.03 eV (about 1%) in a stack on Si that is 12 Å wide, and a Si vacancy's by 0.18 eV (about 5%) in one of 11 Å. The search for forms had one round unless the method says two, and it can miss a lower one, above all in a glass. After one round, a harder search put some charge over 0.1 eV lower in r²SCAN in 18 of 70 random defects, by 0.55 eV on average (19% of those formation energies) and up to 1.3. After two, a third round did so in 8 of 50 others, by 0.47 eV on average (23% of those formation energies) and up to 1.0. A state with fewer than two unpaired electrons had our DFT code's light search for lower electronic states, and its standard one lowered none of 180 such states. In 139 defects, VASP's r²SCAN levels on the same structures differed by 0.02 eV on average (0.8% of the first layer's HSE06 gap). In 73 cases drawn at random, a wider search from another seed found a passivated form over 0.1 eV lower in r²SCAN for 21, by up to 3.44 eV (74% of its binding energy). In 69 cases, VASP's r²SCAN binding energy on the same structures differed by 0.03 eV on average (0.5%).", "notes": ["In HSE06's charge +4 the passivated vacancy has moved or spread, by the test that the bare one has. Such a charge's energies and levels include that rearrangement.", "No binding energy is given at the valence edge in HSE06, HISS and r²SCAN. There the passivated cell alone has put two holes into a further bond between the stack's own O atoms, as the oxides of Hf and In can by themselves, so that gain would pass for the passivant's doing. The two cells' effects on the gap may differ for the same reason.", "At a level outside the gap of monoclinic HfO₂, one of the two charges would in time give its carrier to those bands. It stays at the defect here, since this thin cell's gap is wider or its own atoms hold it.", "Bare: In HSE06 these atoms have left their sites in the clean stack, by up to 2.5 Å: in charge +2 and +1, Si187. The energies and levels of such a charge include that rearrangement.", "With the passivant: In HSE06's charge +3, +2 and +1 the stack's own anions have bonded to each other (O216–O239), which takes two holes. A level that makes such a bond may be the stack's own, and the search reaches it beside only some defects."], "conventions": "Edges, levels and orbitals count from each functional's own valence edge of monoclinic HfO₂, where that layer comes nearest to the bare defect. A built-in field makes that edge vary with depth, which moves any energy that changes the charge. A binding energy is what it takes to remove the passivant, and a reaction energy is negative where passivation gives energy off. An energy at an edge or at mid-gap has the Fermi level there in monoclinic HfO₂, and each defect in its lowest held charge. Atoms keep their numbers in the clean stack, added ones follow those, and z runs across the layers. Each near atom is at its periodic image nearest the defect, so a bond may cross the cell's edge. An IAO charge is an atom's charge in our DFT code's intrinsic atomic orbitals.", "band_edges_eV": {"HSE06": {"monoclinic HfO₂": {"valence": 0.0, "conduction": 5.68}, "amorphous SiO₂": {"valence": -0.61, "conduction": 6.86}}, "HISS": {"monoclinic HfO₂": {"valence": 0.0, "conduction": 6.51}, "amorphous SiO₂": {"valence": -0.67, "conduction": 7.87}}, "TASK": {"monoclinic HfO₂": {"valence": 0.0, "conduction": 5.51}, "amorphous SiO₂": {"valence": -0.54, "conduction": 7.95}}, "r²SCAN": {"monoclinic HfO₂": {"valence": 0.0, "conduction": 4.58}, "amorphous SiO₂": {"valence": -0.5, "conduction": 5.86}}, "G₀W₀ from HSE06, in the bulk crystal, on HSE06's scale, with no like correction to the defect's levels": {"known_error": "G₀W₀'s edges aren't shown to be better than the hybrids'. It has no vertex terms or vibrations, its gap of Si is 1.41 eV, or 26% over the 1.12 measured at room temperature, and a start from r²SCAN made seven crystals' gaps 6 to 15% narrower.", "monoclinic HfO₂": {"valence": -0.84, "conduction": 5.76}}}, "binding_energy_eV": {"against a free N atom": {"with both in charge +2": {"HSE06": 1.3, "HISS": 1.1, "r²SCAN": 1.36}, "with both in charge +1": {"HSE06": 3.55, "HISS": 3.36, "r²SCAN": 3.56}, "with both in charge 0": {"HSE06": 5.84, "HISS": 5.95, "r²SCAN": 6.04}, "with both in charge −1": {"HSE06": 8.89, "HISS": 9.02, "r²SCAN": 8.96}, "at mid-gap": {"HSE06": 5.69, "HISS": 5.14, "r²SCAN": 6.38}, "at the conduction edge": {"HSE06": 8.89, "HISS": 9.0, "r²SCAN": 8.96}}}, "reaction_energy_at_mid-gap_eV": {"exchanging atoms with N₂ molecules": {"r²SCAN": -1.59}}, "effect on the gap of monoclinic HfO₂": {"bare, it has a deep level in the gap; with the passivant, it has a deep level in the gap, though the search didn't reach charge +5, which may be lower": ["HSE06", "HISS", "TASK", "r²SCAN"]}, "lowest_held_charges_as_the_Fermi_level_rises_through_that_gap": {"bare": {"HSE06": ["+2", "+1", "0", "−1"], "HISS": ["+2", "+1", "0", "−1", "−2"], "TASK": ["+2", "+1", "0", "−1", "−2"], "r²SCAN": ["+2", "+1", "0", "−1"]}, "passivated": {"HSE06": ["+3", "+2", "+1", "0", "−1"], "HISS": ["+4", "+3", "+2", "0", "−1"], "TASK": ["+2", "+1", "0", "−1"], "r²SCAN": ["+2", "0", "−1"]}}, "charge_transition_levels_eV": {"bare": {"+2/+1": {"HSE06": 3.2, "HISS": 3.78, "TASK": 2.77, "r²SCAN": 2.5}, "+1/0": {"HSE06": 3.34, "HISS": 3.98, "TASK": 3.41, "r²SCAN": 2.58}, "0/−1": {"HSE06": 5.19, "HISS": 5.88, "TASK": 4.84, "r²SCAN": 4.37}, "−1/−2": {"HSE06": 5.74, "HISS": 6.49, "TASK": 5.47, "r²SCAN": 4.96}}, "passivated": {"+4/+3": {"HSE06": -0.14, "HISS": 0.26, "TASK": -0.62}, "+3/+2": {"HSE06": 0.41, "HISS": 0.76, "TASK": -0.48}, "+2/+1": {"HSE06": 0.95, "HISS": 1.52, "TASK": 0.37, "r²SCAN": 0.3}, "+2/0": {"HSE06": 1.0, "HISS": 1.46, "TASK": 0.43, "r²SCAN": 0.2}, "+1/0": {"HSE06": 1.04, "HISS": 1.39, "TASK": 0.48, "r²SCAN": 0.1}, "0/−1": {"HSE06": 2.14, "HISS": 2.81, "TASK": 1.52, "r²SCAN": 1.45}}}, "agreement_of_the_functionals": {"spread_of_the_binding_energy_at_mid-gap": "1.24 eV, or 22% of HSE06's binding energy", "all_give_the_reaction_with_the_elements_one_sign": true}, "bare_at_mid-gap_in_HSE06": [{"charge": "+2", "net_spin_moment_mu_B": 0, "atoms": [{"atom": "Si187", "bonds_angstrom": {"O243": 1.575, "O216": 1.606, "O239": 1.633, "O195": 1.826}, "bond_angles_degrees": [101.5, 102.1, 108.2, 112.0, 113.0, 119.4], "iao_charge": 1.78, "iao_charge_in_the_clean_stack": 1.75}, {"atom": "Hf5", "bonds_angstrom": {"O128": 1.965, "O110": 2.007, "O112": 2.021, "O223": 2.053, "O251": 2.173}, "iao_charge": 1.61, "iao_charge_in_the_clean_stack": 1.58}, {"atom": "Hf8", "bonds_angstrom": {"O143": 1.981, "O126": 2.031, "O113": 2.103, "O102": 2.128, "O234": 2.182, "O95": 2.225}, "iao_charge": 1.58, "iao_charge_in_the_clean_stack": 1.6}, {"atom": "Hf3", "bonds_angstrom": {"O204": 1.906, "O207": 2.022, "O125": 2.055, "O234": 2.26, "O113": 2.288, "O107": 2.417}, "iao_charge": 1.64, "iao_charge_in_the_clean_stack": 1.65}, {"atom": "O243", "bonds_angstrom": {"Si187": 1.575, "Hf9": 2.162}, "bond_angles_degrees": [150.8], "iao_charge": -0.9, "iao_charge_in_the_clean_stack": -0.88}, {"atom": "O239", "bonds_angstrom": {"Si187": 1.633, "Si159": 1.641}, "bond_angles_degrees": [163.1], "iao_charge": -0.92, "iao_charge_in_the_clean_stack": -0.89}], "distances_across_the_defect_angstrom": {"Si187–Hf5": 3.97, "Hf5–Hf8": 4.42, "Si187–Hf8": 5.16}, "new_bonds_angstrom": {"Si187–O195": 1.83}, "broken_bonds_angstrom": {"Hf3–O243": 3.12, "Hf5–O239": 2.95}, "largest_move_of_a_host_atom_angstrom": {"within 5 Å": 1.55}, "localised_orbitals": [{"eV": 4.95, "spin": "both", "filling": 0.0, "largest_shares": {"Hf5": 0.43}}], "included_correction_for_periodic_images_eV": 0.25}], "passivated_in_HSE06": [{"charge": "+4", "net_spin_moment_mu_B": 1, "atoms": [{"atom": "N268", "bonds_angstrom": {"O128": 1.336, "Si187": 1.78, "Hf5": 2.127, "Hf8": 2.747}, "bond_angles_degrees": [73.6, 97.4, 108.7, 121.2, 128.0, 129.8], "iao_charge": -0.4}, {"atom": "O128", "bonds_angstrom": {"N268": 1.336, "Hf5": 2.169, "Hf9": 2.474}, "bond_angles_degrees": [70.2, 124.7, 153.3], "iao_charge": -0.34, "iao_charge_in_the_clean_stack": -0.76}, {"atom": "Hf15", "bonds_angstrom": {"O75": 1.994, "O84": 2.029, "O100": 2.079, "O110": 2.145, "O63": 2.187, "O115": 2.26}, "iao_charge": 1.57, "iao_charge_in_the_clean_stack": 1.55}, {"atom": "Si164", "bonds_angstrom": {"O226": 1.577, "O134": 1.593, "O143": 1.652, "O234": 1.713}, "bond_angles_degrees": [96.6, 98.6, 113.3, 114.2, 114.9, 116.5], "iao_charge": 1.8, "iao_charge_in_the_clean_stack": 1.8}, {"atom": "O216", "bonds_angstrom": {"O239": 1.445, "Si187": 1.656}, "bond_angles_degrees": [103.0], "iao_charge": -0.42, "iao_charge_in_the_clean_stack": -0.91}, {"atom": "Si187", "bonds_angstrom": {"O243": 1.583, "O234": 1.621, "O216": 1.656, "N268": 1.78}, "bond_angles_degrees": [98.5, 100.0, 104.7, 106.5, 118.0, 124.7], "iao_charge": 1.75, "iao_charge_in_the_clean_stack": 1.75}, {"atom": "O239", "bonds_angstrom": {"O216": 1.445, "Si159": 1.725, "Hf5": 2.458}, "bond_angles_degrees": [90.3, 118.4, 120.8], "iao_charge": -0.47, "iao_charge_in_the_clean_stack": -0.89}], "new_bonds_angstrom": {"Hf2–O230": 2.57, "Hf5–N268": 2.13, "Hf8–N268": 2.75, "O128–N268": 1.34, "O143–Si164": 1.65, "Si187–O234": 1.62, "Si187–N268": 1.78, "O216–O239": 1.44}, "broken_bonds_angstrom": {"Hf15–O128": 2.93, "Si164–O216": 3.73, "Si187–O239": 2.43}, "largest_move_of_a_host_atom_angstrom": {"within 5 Å": 1.48, "beyond": 0.51}, "hirshfeld_spins": {"N268": 0.46, "O128": 0.35}, "hyperfine_couplings_MHz": [{"atom": "O128", "isotope": "O-17", "isotropic": -41.6, "principal_values": [-171.1, 21.6, 24.7]}, {"atom": "N268", "isotope": "N-14", "isotropic": 28.1, "principal_values": [-0.6, 0.3, 84.5]}, {"atom": "Hf5", "isotope": "Hf-177", "isotropic": -12.8, "principal_values": [-15.5, -14.7, -8.3]}, {"atom": "O216", "isotope": "O-17", "isotropic": 0.4, "principal_values": [-11.5, 6.0, 6.6]}], "localised_orbitals": [{"eV": 0.94, "spin": "down", "filling": 0.0, "share_on_the_near_atoms": 0.95, "largest_shares": {"N268": 0.44, "O128": 0.32}}, {"eV": 4.25, "spin": "up", "filling": 0.0, "share_on_the_near_atoms": 0.76, "largest_shares": {"O216": 0.21, "O239": 0.19, "Hf8": 0.09, "Si187": 0.08}}], "included_correction_for_periodic_images_eV": 0.95}, {"charge": "+3", "net_spin_moment_mu_B": 0, "atoms": [{"atom": "N268", "bonds_angstrom": {"O128": 1.49, "Si187": 1.729, "Hf5": 2.135, "Hf8": 2.319}, "bond_angles_degrees": [66.2, 103.8, 108.2, 119.8, 125.0, 126.3], "iao_charge": -0.65}, {"atom": "Hf8", "bonds_angstrom": {"O95": 1.994, "O126": 2.014, "O113": 2.049, "O102": 2.144, "O143": 2.279, "N268": 2.319}, "iao_charge": 1.55, "iao_charge_in_the_clean_stack": 1.6}, {"atom": "O234", "bonds_angstrom": {"Si187": 1.638, "Si164": 1.687, "Hf3": 2.69}, "bond_angles_degrees": [85.9, 134.0, 137.1], "iao_charge": -0.89, "iao_charge_in_the_clean_stack": -0.87}, {"atom": "Hf15", "bonds_angstrom": {"O75": 2.005, "O84": 2.026, "O100": 2.066, "O110": 2.111, "O63": 2.192, "O115": 2.278}, "iao_charge": 1.57, "iao_charge_in_the_clean_stack": 1.55}, {"atom": "O128", "bonds_angstrom": {"N268": 1.49, "Hf5": 2.053, "Hf9": 2.499}, "bond_angles_degrees": [72.1, 123.4, 144.9], "iao_charge": -0.52, "iao_charge_in_the_clean_stack": -0.76}, {"atom": "Si164", "bonds_angstrom": {"O226": 1.584, "O134": 1.6, "O143": 1.651, "O234": 1.687}, "bond_angles_degrees": [99.3, 100.5, 112.2, 114.2, 114.3, 114.4], "iao_charge": 1.79, "iao_charge_in_the_clean_stack": 1.8}, {"atom": "O216", "bonds_angstrom": {"O239": 1.445, "Si187": 1.661}, "bond_angles_degrees": [99.1], "iao_charge": -0.43, "iao_charge_in_the_clean_stack": -0.91}, {"atom": "Si187", "bonds_angstrom": {"O243": 1.601, "O234": 1.638, "O216": 1.661, "N268": 1.729}, "bond_angles_degrees": [102.3, 102.9, 103.9, 109.1, 116.7, 120.1], "iao_charge": 1.73, "iao_charge_in_the_clean_stack": 1.75}], "new_bonds_angstrom": {"Hf2–O230": 2.63, "Hf5–N268": 2.13, "Hf8–N268": 2.32, "O128–N268": 1.49, "O143–Si164": 1.65, "Si187–O234": 1.64, "Si187–N268": 1.73, "O216–O239": 1.45}, "broken_bonds_angstrom": {"Hf8–O234": 2.92, "Hf15–O128": 2.96, "Si164–O216": 3.73, "Si187–O239": 2.37}, "largest_move_of_a_host_atom_angstrom": {"within 5 Å": 1.45, "beyond": 0.56}, "localised_orbitals": [{"eV": 4.44, "spin": "both", "filling": 0.0, "share_on_the_near_atoms": 0.7, "largest_shares": {"Hf8": 0.2, "N268": 0.13, "O128": 0.12, "Hf9": 0.06}}], "included_correction_for_periodic_images_eV": 0.54}, {"charge": "+2", "net_spin_moment_mu_B": 1, "atoms": [{"atom": "N268", "bonds_angstrom": {"Si187": 1.724, "Hf8": 2.208, "Hf5": 2.212}, "bond_angles_degrees": [113.2, 115.2, 129.6], "iao_charge": -0.75}, {"atom": "Hf8", "bonds_angstrom": {"O95": 1.997, "O126": 2.003, "O113": 2.075, "O102": 2.119, "N268": 2.208, "O143": 2.263}, "iao_charge": 1.52, "iao_charge_in_the_clean_stack": 1.6}, {"atom": "O234", "bonds_angstrom": {"Si187": 1.638, "Si164": 1.673, "Hf3": 2.68}, "bond_angles_degrees": [86.5, 124.2, 134.5], "iao_charge": -0.89, "iao_charge_in_the_clean_stack": -0.87}, {"atom": "Si164", "bonds_angstrom": {"O226": 1.589, "O134": 1.605, "O143": 1.654, "O234": 1.673}, "bond_angles_degrees": [101.7, 104.3, 109.9, 112.3, 113.5, 113.9], "iao_charge": 1.79, "iao_charge_in_the_clean_stack": 1.8}, {"atom": "O216", "bonds_angstrom": {"O239": 1.444, "Si187": 1.664}, "bond_angles_degrees": [99.0], "iao_charge": -0.43, "iao_charge_in_the_clean_stack": -0.91}, {"atom": "Si187", "bonds_angstrom": {"O243": 1.606, "O234": 1.638, "O216": 1.664, "N268": 1.724}, "bond_angles_degrees": [101.9, 105.1, 107.1, 107.3, 116.5, 118.0], "iao_charge": 1.71, "iao_charge_in_the_clean_stack": 1.75}, {"atom": "O239", "bonds_angstrom": {"O216": 1.444, "Si159": 1.711, "Hf5": 2.465}, "bond_angles_degrees": [91.2, 120.2, 120.6], "iao_charge": -0.47, "iao_charge_in_the_clean_stack": -0.89}], "new_bonds_angstrom": {"Hf2–O230": 2.63, "Hf5–N268": 2.21, "Hf8–N268": 2.21, "O143–Si164": 1.65, "Si187–O234": 1.64, "Si187–N268": 1.72, "O216–O239": 1.44}, "broken_bonds_angstrom": {"Hf8–O234": 3.24, "Si164–O216": 3.72, "Si187–O239": 2.37}, "largest_move_of_a_host_atom_angstrom": {"within 5 Å": 1.41, "beyond": 0.37}, "hirshfeld_spins": {"N268": 0.73}, "hyperfine_couplings_MHz": [{"atom": "N268", "isotope": "N-14", "isotropic": 23.2, "principal_values": [-15.6, -14.9, 100.0]}, {"atom": "Si187", "isotope": "Si-29", "isotropic": 34.9, "principal_values": [33.6, 35.2, 35.8]}, {"atom": "Hf8", "isotope": "Hf-177", "isotropic": -23.9, "principal_values": [-25.9, -23.7, -22.2]}, {"atom": "O243", "isotope": "O-17", "isotropic": -5.6, "principal_values": [-23.2, 3.2, 3.3]}], "localised_orbitals": [{"eV": 1.88, "spin": "down", "filling": 0.0, "share_on_the_near_atoms": 0.96, "largest_shares": {"N268": 0.67}}], "included_correction_for_periodic_images_eV": 0.29}, {"charge": "+1", "net_spin_moment_mu_B": 0, "atoms": [{"atom": "N268", "bonds_angstrom": {"Si187": 1.661, "Hf8": 2.043, "Hf5": 2.092}, "bond_angles_degrees": [111.8, 114.1, 130.9], "iao_charge": -1.04}, {"atom": "Hf8", "bonds_angstrom": {"O95": 2.014, "O126": 2.021, "N268": 2.043, "O113": 2.105, "O102": 2.265, "O143": 2.295}, "iao_charge": 1.49, "iao_charge_in_the_clean_stack": 1.6}, {"atom": "O234", "bonds_angstrom": {"Si187": 1.666, "Si164": 1.671, "Hf3": 2.567}, "bond_angles_degrees": [88.1, 122.6, 136.9], "iao_charge": -0.89, "iao_charge_in_the_clean_stack": -0.87}, {"atom": "Si164", "bonds_angstrom": {"O226": 1.598, "O134": 1.603, "O143": 1.652, "O234": 1.671}, "bond_angles_degrees": [103.3, 104.0, 110.4, 110.7, 113.7, 114.0], "iao_charge": 1.79, "iao_charge_in_the_clean_stack": 1.8}, {"atom": "O216", "bonds_angstrom": {"O239": 1.443, "Si187": 1.681}, "bond_angles_degrees": [97.1], "iao_charge": -0.44, "iao_charge_in_the_clean_stack": -0.91}, {"atom": "Si187", "bonds_angstrom": {"O243": 1.626, "N268": 1.661, "O234": 1.666, "O216": 1.681}, "bond_angles_degrees": [98.9, 108.1, 110.8, 112.3, 113.0, 113.1], "iao_charge": 1.67, "iao_charge_in_the_clean_stack": 1.75}, {"atom": "O239", "bonds_angstrom": {"O216": 1.443, "Si159": 1.702, "Hf5": 2.439}, "bond_angles_degrees": [92.7, 119.4, 122.8], "iao_charge": -0.47, "iao_charge_in_the_clean_stack": -0.89}], "new_bonds_angstrom": {"Hf2–O230": 2.69, "Hf5–N268": 2.09, "Hf8–N268": 2.04, "O143–Si164": 1.65, "Si187–O234": 1.67, "Si187–N268": 1.66, "O216–O239": 1.44}, "broken_bonds_angstrom": {"Hf8–O234": 3.11, "Si164–O216": 3.69, "Si187–O239": 2.35}, "largest_move_of_a_host_atom_angstrom": {"within 5 Å": 1.37, "beyond": 0.36}, "localised_orbitals": [{"eV": 0.19, "spin": "both", "filling": 1.0, "share_on_the_near_atoms": 0.93, "largest_shares": {"N268": 0.57}}], "included_correction_for_periodic_images_eV": 0.08}, {"charge": "0", "net_spin_moment_mu_B": 1, "atoms": [{"atom": "N268", "bonds_angstrom": {"Si187": 1.763, "Hf5": 2.176, "Hf8": 2.319}, "bond_angles_degrees": [100.4, 124.6, 133.0], "iao_charge": -0.74}], "new_bonds_angstrom": {"Hf5–N268": 2.18, "Hf8–N268": 2.32, "Si187–N268": 1.76}, "largest_move_of_a_host_atom_angstrom": {"within 5 Å": 0.15, "beyond": 0.06}, "hirshfeld_spins": {"N268": 0.74}, "hyperfine_couplings_MHz": [{"atom": "N268", "isotope": "N-14", "isotropic": 23.7, "principal_values": [-15.2, -14.7, 101.1]}, {"atom": "Si187", "isotope": "Si-29", "isotropic": 35.4, "principal_values": [34.2, 35.8, 36.1]}, {"atom": "O243", "isotope": "O-17", "isotropic": -7.6, "principal_values": [-28.3, 2.7, 2.8]}, {"atom": "Hf5", "isotope": "Hf-177", "isotropic": -24.0, "principal_values": [-25.4, -23.7, -23.0]}], "localised_orbitals": [{"eV": 3.1, "spin": "down", "filling": 0.0, "share_on_the_near_atoms": 0.96, "largest_shares": {"N268": 0.67}}], "included_correction_for_periodic_images_eV": 0.0}, {"charge": "−1", "net_spin_moment_mu_B": 0, "atoms": [{"atom": "N268", "bonds_angstrom": {"Si187": 1.701, "Hf5": 2.05, "Hf8": 2.126}, "bond_angles_degrees": [100.7, 124.1, 132.0], "iao_charge": -1.04}], "new_bonds_angstrom": {"Hf5–N268": 2.05, "Hf8–N268": 2.13, "Si187–N268": 1.7}, "largest_move_of_a_host_atom_angstrom": {"within 5 Å": 0.15, "beyond": 0.07}, "localised_orbitals": [{"eV": 0.31, "spin": "both", "filling": 1.0, "share_on_the_near_atoms": 0.53, "largest_shares": {"N268": 0.28, "O143": 0.2, "O234": 0.06, "O110": 0.05}}, {"eV": 1.3, "spin": "both", "filling": 1.0, "share_on_the_near_atoms": 0.94, "largest_shares": {"N268": 0.62}}], "included_correction_for_periodic_images_eV": 0.07, "near_atoms_angstrom": {"N268": [0.01, 0.03, -0.01], "Si187": [-0.01, -1.22, -1.16], "Hf5": [-1.92, -0.04, 0.68], "Hf8": [1.79, 0.84, 0.83], "O239": [-1.64, -1.34, -1.55], "O243": [0.56, -2.57, -0.43], "O234": [2.51, -0.51, -0.82], "O216": [-0.96, -2.57], "O128": [-1.62, -2.02, 1.25], "O95": [0.77, 0.58, 2.76], "O251": [-2.31, 1.8, -0.46], "Si164": [2.03, 0.07, -2.27], "O126": [0.83, 2.65, 1.3], "O134": [1.36, 1.53, -2.33], "O112": [-1.88, 1.49, 2.04], "O113": [2.66, -0.85, 1.84], "Hf3": [2.8, -2.43, 0.12]}}], "higher_forms_with_the_passivant": {"charge +2": {"r²SCAN": [{"eV_higher": 0.22, "net_spin_moment_mu_B": 1, "new_bonds_angstrom": {"Hf2–O230": 2.62, "Hf5–N268": 2.22, "Hf8–N268": 2.21, "O143–Si164": 1.64, "Si187–N268": 1.74, "O216–O234": 1.49}, "broken_bonds_angstrom": {"Hf8–O234": 3.18, "Si164–O216": 2.53}}, {"eV_higher": 0.63, "net_spin_moment_mu_B": 1, "new_bonds_angstrom": {"Hf2–O230": 2.67, "Hf5–N268": 2.11, "Hf8–N268": 2.34, "O128–N268": 1.54, "O143–Si164": 1.66, "Si187–N268": 1.78}, "broken_bonds_angstrom": {"Hf15–O128": 2.84, "Si164–O216": 2.85}}, {"eV_higher": 1.06, "net_spin_moment_mu_B": 1, "new_bonds_angstrom": {"Hf2–O230": 2.55, "Hf5–O243": 2.23, "Hf5–N268": 2.17, "Hf8–N268": 2.18, "Hf9–O234": 2.19, "O128–O243": 1.49, "O143–Si164": 1.67, "Si187–O234": 1.63, "Si187–N268": 1.74}, "broken_bonds_angstrom": {"Hf3–O243": 4.72, "Hf5–O239": 2.93, "Hf8–O234": 3.89, "Si164–O234": 4.03, "Si187–O243": 2.95}}]}, "charge +1": {"r²SCAN": [{"eV_higher": 0.21, "net_spin_moment_mu_B": 0, "new_bonds_angstrom": {"Hf2–O230": 2.57, "Hf5–N268": 2.16, "Hf19–O234": 2.66, "O143–Si164": 1.67, "Si187–N268": 1.75, "O234–N268": 1.48}, "broken_bonds_angstrom": {"Hf5–O239": 2.95, "Si164–O234": 3.59}}, {"eV_higher": 0.27, "net_spin_moment_mu_B": 0, "new_bonds_angstrom": {"Hf5–N268": 2.11, "Hf8–N268": 2.04, "O143–Si164": 1.64, "Si187–N268": 1.68, "O216–O234": 1.49}, "broken_bonds_angstrom": {"Hf8–O234": 3.08, "Si164–O216": 2.52}}, {"eV_higher": 1.19, "net_spin_moment_mu_B": 0, "new_bonds_angstrom": {"Hf5–N268": 2.18, "Hf8–N268": 2.22, "O143–Si164": 1.67, "Si187–N268": 1.75}, "broken_bonds_angstrom": {"Si164–O216": 2.93}}]}, "charge 0": {"r²SCAN": [{"eV_higher": 0.95, "net_spin_moment_mu_B": 1, "new_bonds_angstrom": {"Hf5–N268": 2.06, "Hf8–N268": 2.02, "O143–Si164": 1.66, "Si187–N268": 1.7}, "broken_bonds_angstrom": {"Si164–O216": 2.94}}]}}, "charges_tried_and_not_held_with_the_passivant": {"r²SCAN": {"+3": "the charge or a change of bonds went elsewhere in the stack", "−2": "an electron lay in the stack's own empty states, wholly or in part", "−3": "an electron lay in the stack's own empty states, wholly or in part"}}, "run_times": ["r²SCAN relaxation in our DFT code, 31 runs (266 to 267 atoms): 128 to 1,400 s each on 16 vCPUs (AMD EPYC, Intel Xeon).", "search of the defect's forms with the learned potential PET-MAD, 4 runs (266 to 267 atoms): 150 to 377 s each on 16 vCPUs (AMD EPYC, Intel Xeon).", "r²SCAN single point with a search for lower states in our DFT code, 7 runs (266 to 267 atoms): 174 to 578 s each on 32 vCPUs (AMD EPYC).", "r²SCAN rough single points on the proposed forms in our DFT code, 7 runs (266 to 267 atoms): 80 to 350 s each on 16 vCPUs (AMD EPYC, AMD EPYC 9755, Intel Xeon).", "relaxations with a learned potential, and not DFT, 16 runs (266 to 267 atoms): 6 to 18 s each on one shared H100.", "HSE06 relaxation in our DFT code (267 atoms): 445 s on 32 vCPUs (AMD EPYC).", "HSE06 single point with a search for lower states in our DFT code, 3 runs (266 to 267 atoms): 60 to 63 s each on one H200.", "HSE06 relaxation in our DFT code, 4 runs (266 atoms): 23 to 32 s each on one H200.", "HSE06 relaxation in our DFT code, 11 runs (266 to 267 atoms): 22 to 104 s each on one H100.", "HSE06 single point with a search for lower states in our DFT code, 9 runs (266 to 267 atoms): 60 to 101 s each on one H100.", "r²SCAN relaxation in our DFT code, 35 runs (267 atoms): 14 to 43 s each on one H100.", "r²SCAN single point with a search for lower states in our DFT code, 4 runs (267 atoms): 19 to 21 s each on one H100.", "HISS single point with a search for lower states in our DFT code, 5 runs (266 to 267 atoms): 87 to 95 s each on one H200.", "HISS single point with a search for lower states in our DFT code, 7 runs (266 to 267 atoms): 77 to 131 s each on one H100.", "TASK single point with a search for lower states in our DFT code, 5 runs (266 atoms): 344 to 657 s each on 32 vCPUs (AMD EPYC).", "TASK single point with a search for lower states in our DFT code (267 atoms): 20 s on one H200.", "TASK single point with a search for lower states in our DFT code, 6 runs (267 atoms): 19 to 27 s each on one H100."]}